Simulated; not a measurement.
{"formula": "CaZn2P2", "space_group": "P-3m1", "property": "the gap and the moments in HISS, a hybrid with two range separations", "method": {"name": "a middle-range hybrid, starting from the crystal as relaxed in r²SCAN", "program": "dft", "run_in": "HISS", "in_general": "HISS has exact exchange only at middle range (Lucero et al., 2012). Spin–orbit coupling and zero-point motion are left out. Allowing for those, in our tests it usually beat HSE06 in main-group semiconductors above 1.5 eV (tetrahedral ones mostly within 0.3), copper and silver halides, and wide-gap ionic crystals, though there it stays too narrow. Narrower gaps were too wide, and transition-metal oxides' by up to 3 eV. The DFT code gives the levels and the moments, and our own scripts find the band edges among them.", "caveats": ["The authors of HISS fitted its three parameters partly to the band gaps of a small set of solids, and this crystal may have been among them."]}, "notes": ["The DFT code calculated the crystal as relaxed in r²SCAN, with no atom moved, in HISS, which has exact exchange only at middle range, on PBE: at most 36%, where two electrons are 0.8 Å apart, and none where they meet or are far apart."], "structure": {"cell": {"a": 4.013, "c": 6.812}, "sites": [["Ca", "1a", 0, 0, 0], ["Zn", "2d", "1/3", "2/3", 0.3668], ["P", "2d", "1/3", "2/3", 0.7367]], "relaxed_in": "r²SCAN", "starting_structure": "a measured one from the Crystallography Open Database"}, "values": {"band_gap_by_HISS_in_eV": 1.81, "excess_of_the_least_direct_gap_over_the_band_gap_by_HISS_in_eV": 0.48}, "notes_on_the_results": {"notes": ["Band gap (HISS): 1.81 eV, indirect, from Γ to M. The least direct gap is 2.29 eV, at Γ. r²SCAN's own gap is 1.12 eV, and its least direct gap is 1.43 eV."]}, "run_times": {"this_calculation": ["HISS single point with band energies (5 atoms, 196 k-points, bands at 3 k-points): 69 s on 16 vCPUs (Intel Xeon)."]}}